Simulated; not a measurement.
{"formula": "LaTi0.25Pd0.75O3", "space_group": "Pnma", "property": "random alloy", "of": {"alloy": "LaTi1-xPdxO3", "x": 0.75}, "method": {"name": "r²SCAN+U (U = 1.4 eV on Ti) on a special quasirandom cell of 80 atoms, at 0 K and without the entropy of mixing", "program": "The DFT code, and icet 4.0 for the arrangement", "known_error": "We have no test on such alloys, and in our tests on eight alloys of two metals, the mixing energy missed the measured or fitted one by 17 meV per atom on average, and by 48 in Cu–Au."}, "notes": ["In our tests two codes' mixing energies differed by up to 1.3 meV per atom, which here would be 0.03 eV in the interaction parameter.", "r²SCAN+U can choose the wrong magnetic order for an end member, or give one to a crystal that really has none.", "The cell holds only 4 Ti atoms, so it is a rough stand-in for a random alloy.", "The distances are means over each shared site's 6 nearest atoms."], "caution": "Some of these results are doubtful; see the notes after them.", "structure": {"cell": {"a": 5.985, "b": 7.716, "c": 5.66}, "sites": [["La", "4c", 0.0655, 0.25, 0.4845], [{"Ti": 0.25, "Pd": 0.75}, "4a", 0, 0, 0], ["O", "4c", 0.4651, 0.25, 0.6017], ["O", "8d", 0.2001, 0.5491, 0.6937]], "relaxed_in": "r²SCAN+U", "starting_structure": "one between the relaxed LaTiO3 and LaPdO3, both begun in the structure of LaTiO3, which is a measured one from the Crystallography Open Database"}, "values": {"mixing_energy_meV_per_atom": -56.4, "interaction_parameter_eV_per_shared_site": -1.503, "formation_energy_eV_per_atom": -2.63, "net_spin_moment_μB_per_atom": 0.0, "density_g_per_cm3": 7.08, "volume_Å3_per_atom": 13.07, "volume_above_vegards_law_percent": 1.2, "mean_nearest_neighbour_distances_Å": {"Ti–O": 1.98, "Pd–O": 2.14}}, "ground_state": {"method": "r²SCAN+U", "program": "dft", "energy_above_hull_meV_per_atom": 76}, "notes_on_the_results": {"notes": ["The cell has no gap in r²SCAN+U, so HSE06 wasn't run.", "Among measured and predicted phases the hull is of La2Pd2O5 (P4_2/m), La2Pd2O7 (Fd-3m) and La2Ti2O7 (P2_1), and lies 132 meV per atom below the end members in this structure, from which the mixing energy is taken.", "The mixing energy takes the end members on the cell's own k-points, and would be −56.5 meV per atom with them on their usual meshes. In our tests on small cells of metals, the k-points left errors of up to 4 meV per atom in the mixing energy.", "The cell's spins were started in the antiferromagnetic order that was found for LaTiO3, with its ions' orbitals filled as in the end members. No other start was tried, so a lower state may exist, and a real alloy's spins may be disordered. The mixing energy is taken from each end member's own lowest state, which for LaPdO3 has no moments.", "The cell ended with next to no moment.", "The cell comes out as a metal with its U, which suits insulators: a U favours moments, and an order of charges or orbitals that would open a gap can be missed.", "A U can give moments to a compound with one d electron that really has none, as it does the metal SrVO₃, and VO₂, whose ions really pair. An end member here has similarly small moments, so the alloy's values may share that doubt.", "The structure is the supercell's average, in LaTiO3's symmetry, and the atoms lie up to 0.44 Å from its sites. A learned potential took the relaxation's first steps, and DFT finished it.", "The formation energy is relative to double hcp La, fcc Pd (ferromagnetic in r²SCAN, unlike the real metal; the moments lower that metal by about 10 meV per Pd atom), Ti's fitted energy and O₂'s fitted energy."]}, "run_times": {"this_property": ["r²SCAN+U single point, 11 runs (20 atoms): from 8 s (72 k-points, light settings) to 18 s (90 k-points, spin-polarised, light settings) on 4 vCPUs (AMD EPYC), summing to 2.7 min.", "r²SCAN+U single point, 20 runs (spin-polarised): from 9 s (20 atoms, 72 k-points, light settings) to 35 s (20 atoms, 150 k-points) on 16 vCPUs (AMD EPYC), summing to 6.9 min.", "r²SCAN+U search for the lowest filling of the orbitals, 2 runs (20 atoms, 18 k-points, spin-polarised, light settings): 11 to 94 s each on 4 vCPUs (AMD EPYC).", "r²SCAN+U relaxation, 3 runs (20 atoms, spin-polarised): from 22 s (36 k-points, 8 steps) to 52 s (72 k-points, 9 steps) on 16 vCPUs (AMD EPYC), summing to 1.7 min.", "r²SCAN+U single point with band energies, 2 runs (20 atoms, 150 k-points, spin-polarised): 21 s (bands at 43 k-points) and 26 s (bands at 96 k-points) on 16 vCPUs (AMD EPYC).", "The learned potential PET-MAD, first guess at the structure, which DFT may not use (20 atoms): 9 s on 4 vCPUs (AMD EPYC).", "r²SCAN single point, 2 runs (20 atoms): 26 s (96 k-points, light settings) and 51 s (36 k-points, spin-polarised) on 4 vCPUs (Intel Xeon).", "r²SCAN single point, 12 runs: from 12 s (20 atoms, 96 k-points, spin-polarised, light settings) to 87 s (20 atoms, 350 k-points, spin-polarised) on 16 vCPUs, summing to 5.8 min.", "r²SCAN relaxation, 3 runs (20 atoms): from 30 s (350 k-points, 5 steps) to 63 s (150 k-points, spin-polarised, 6 steps) on 16 vCPUs (Intel Xeon), summing to 2.4 min.", "r²SCAN single point with band energies (20 atoms, 350 k-points, bands at 148 k-points): 17 s on 16 vCPUs (Intel Xeon).", "The learned potential PET-OMat, relaxations of the shaken end members, with the choice of their supercell (80 atoms): 38 s on 4 vCPUs (AMD EPYC).", "icet and the learned potential PET-OMat, search for a special quasirandom structure, and its relaxation to start DFT from (80 atoms): 85 s on 4 vCPUs (AMD EPYC).", "r²SCAN+U relaxation, unconverged, 2 runs (80 atoms, 60 k-points, spin-polarised, 6 steps): 33 to 48 min each on 16 vCPUs (Intel Xeon).", "r²SCAN+U relaxation, 2 runs (80 atoms, 60 k-points, spin-polarised, 6 steps): 30 to 52 min each on 16 vCPUs (Intel Xeon).", "r²SCAN+U single point, 2 runs: 82 s (20 atoms, 500 k-points, spin-polarised) and 7.0 min (80 atoms, 5×5×5 k-mesh) on 16 vCPUs (Intel Xeon).", "Together these used 51 vCPU-hours.", "Its runs, timed or not, include those on its pure end members."]}}